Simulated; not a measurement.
{"formula": "YZrSbO6", "space_group": "P-31c", "property": "effective masses", "method": {"name": "r²SCAN without spin–orbit coupling or phonons, as the bare bands' conductivity masses, averaged over each edge's carriers at 300 K", "program": "The DFT code and BoltzTraP2 26.3.1", "known_error": "We have no test on bands as narrow as its holes', whose masses depend strongly on the functional, and whose real carriers often hop as small polarons, while in our tests the electrons' masses of 12 semiconductors were 8% off HSE06's."}, "notes": ["A carrier's mass is the harmonic mean over directions.", "The distance to the next band is the least at one k-point, among the states within 0.1 eV of the edge.", "The remaining notes are on the crystal's structure and ground state.", "The gap in r²SCAN is typically 20 to 30% too narrow, by our tests."], "values": {"electron_mass_mₑ": 1.1, "electron_masses_by_direction_mₑ": {"in the ab plane": 0.86, "along c": 2.4}, "electron_density_of_states_mass_mₑ": 1.3, "effective_density_of_conduction_states_at_300_K_per_cm3": 3.8e+19, "conduction_bottom_at": "Γ", "distance_to_the_next_conduction_band_eV": 0.05, "hole_mass_mₑ": 5.2, "hole_masses_by_direction_mₑ": {"in the ab plane": 9.5, "along c": 2.7}, "hole_density_of_states_mass_mₑ": 15, "effective_density_of_valence_states_at_300_K_per_cm3": 1.4e+21, "valence_top_at": "Γ", "distance_to_the_next_valence_band_eV": 0.0}, "structure": {"cell": {"a": 5.364, "c": 9.611}, "sites": [["Y", "2b", 0, 0, 0], ["Zr", "2c", "1/3", "2/3", 0.25], ["Sb", "2d", "2/3", "1/3", 0.25], ["O", "12i", 0.0163, 0.3629, 0.6367]], "relaxed_in": "r²SCAN", "starting_structure": "a calculated one from the Alexandria database"}, "ground_state": {"method": "r²SCAN", "program": "dft", "energy_above_hull_meV_per_atom": 84, "magnetic_order": "none"}, "notes_on_the_results": {"notes": ["Two bands meet at the valence top, to within 5 meV."]}, "run_times": {"this_property": ["r²SCAN single point with band energies (18 atoms, 48 k-points, bands at 40 k-points): 13 s on 4 vCPUs (AMD EPYC).", "r²SCAN single point with band energies, 4 runs (18 atoms, 48 k-points): from 15 s (bands at 250 k-points) to 26 s (bands at 320 k-points) on 16 vCPUs (AMD EPYC), summing to 79 s.", "BoltzTraP2, band interpolation and Boltzmann transport (18 atoms, 8 bands, 514 irreducible k-points): 10 s on 4 vCPUs (AMD EPYC).", "Together these used 23 vCPU-minutes."]}}